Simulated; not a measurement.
{"material": "amorphous W₇₄Pt₁₉Al₇", "family": "amorphous metals", "design": {"base": "W", "second": "Al", "second_percent": 7, "third": "Pt", "third_percent": 19, "fourth": null, "fourth_percent": 0}, "nominal_atomic_percent": {"Al": 7.0, "Pt": 19.0, "W": 74.0}, "method": "One cell of this glass, which learned potentials quenched from the melt and DFT then relaxed. One cell's values scatter about the glass's. So fast a quench leaves more disorder than a real glass has, and the composition may really crystallise or unmix. VASP then calculated the cells in r²SCAN at one k-point, without spin. A cell counts as relaxed if no force is over 0.15 eV/Å. For the moduli, our DFT code relaxed the atoms of this cell further, to a tolerance of 0.01 eV/Å, in r²SCAN at one k-point, at VASP's volume and with spin treated as in VASP. Atoms moved by up to 0.71 Å, so the moduli are of a slightly different structure from the other values'. Our DFT code then relaxed the atoms again under each of six strains, at ±1%. A cell gives no moduli if an atom then moves by over 0.15 Å. One k-point is coarse for a metal, so a finer mesh could move the moduli either way. The moduli are Voigt's averages, an upper bound. Neighbours are counted within the mean of their solid-angle shells, and their means are over the atoms. The mean bond length averages each kind of bond's median. The formation energy is from the elements' crystals and molecules, whose runs had their own cutoff and k-meshes, with no correction.", "check_against_measurements": {"summary": "Against measurements on amorphous metals, this method's mean error, and its root-mean-square error in a change, were: density 3% high and 9% (31 cases); Young's modulus 9% low and 17% (58 cases, and 2 with no value). Over amorphous materials of all sorts, they were 1% high and 2% for 50 bond lengths, and 1% high and 13% for 53 coordination numbers. No formation energy or thermal conductivity was compared. Magnetisations were compared almost only for alloys rich in Fe, Co and Ni. The spins start parallel, so a dilute alloy can keep a moment here and really be no ferromagnet, as Co₄₅Y₅₅ did, with 0.12 T. Moduli for which DFT relaxed the atoms under strain, as here, weren't compared with measurements. In those that were, a learned potential proposed how the atoms shift, which relaxes them less fully, and so gives stiffer values. So this record's method is probably further below measured moduli, on average, than that comparison shows.", "properties": {"density": {"bar": "missed, with an error in a change of 9%, against a bar of 5.5% and 80% for predicting no change", "least_change_taken_as_resolved": "10%"}, "Young's modulus": {"bar": "unchecked", "least_change_taken_as_resolved": "22%"}}}, "atoms_in_the_cell": {"Al": 8, "Pt": 19, "W": 75}, "density_g_per_cm3": 17.813, "youngs_modulus_gpa": 170.566, "mean_coordination": 12.314, "mean_bond_length_angstrom": 2.841, "formation_energy_ev_per_atom": 0.198, "bulk_modulus_gpa": 257.152, "shear_modulus_gpa": 61.379, "failures": [], "structure_from_the_learned_potential": {"cubic_cell_side_angstrom": 11.816, "positions_angstrom": {"Al": [[5.933, 5.945, 0.6], [3.341, 6.842, 7.627], [1.148, 8.677, 6.689], [6.819, 9.501, 6.332], [6.975, 11.767, 8.302], [10.83, 0.374, 10.664], [9.625, 9.372, 2.417], [1.545, 4.407, 2.29]], "Pt": [[11.344, 10.49, 6.158], [2.845, 11.777, 1.061], [10.984, 7.646, 1.336], [5.922, 7.535, 7.838], [1.872, 2.808, 4.124], [1.854, 1.799, 8.671], [6.807, 3.885, 9.174], [5.457, 9.938, 8.703], [9.138, 10.986, 9.144], [3.6, 5.362, 1.053], [10.029, 2.83, 0.366], [9.169, 9.297, 5.103], [1.761, 3.859, 11.609], [5.958, 1.819, 4.134], [4.695, 5.719, 9.551], [9.643, 9.794, 11.609], [1.257, 5.998, 6.356], [11.078, 4.981, 1.936], [0.678, 1.412, 0.407]], "W": [[0.943, 0.36, 3.109], [3.202, 1.749, 10.859], [3.475, 4.393, 6.124], [8.948, 0.161, 6.509], [4.132, 0.414, 8.455], [4.608, 7.692, 2.25], [6.034, 4.29, 4.684], [9.918, 7.338, 10.307], [5.535, 1.065, 1.013], [11.011, 5.26, 7.989], [6.845, 6.149, 3.043], [11.161, 0.826, 8.081], [5.952, 1.542, 10.163], [7.734, 10.945, 1.67], [1.914, 4.697, 8.917], [3.917, 0.393, 3.5], [6.902, 10.509, 11.012], [7.49, 8.162, 0.792], [7.435, 3.539, 0.045], [7.704, 7.083, 5.705], [9.897, 3.0, 7.162], [5.13, 7.164, 5.224], [5.845, 5.084, 7.048], [3.836, 9.373, 6.728], [8.71, 1.937, 9.159], [3.37, 2.538, 1.748], [9.431, 6.734, 3.359], [9.844, 8.4, 7.688], [3.773, 5.441, 3.64], [5.189, 10.22, 1.595], [2.669, 7.705, 4.603], [4.789, 3.677, 11.184], [2.567, 9.729, 2.699], [8.506, 4.708, 5.477], [9.383, 4.435, 9.981], [7.259, 6.291, 10.273], [4.762, 9.72, 4.297], [2.588, 6.591, 10.719], [7.852, 8.648, 9.29], [6.575, 2.212, 6.954], [0.721, 7.204, 8.858], [8.233, 0.855, 11.418], [2.153, 10.73, 5.031], [11.7, 1.294, 5.444], [1.794, 7.329, 1.673], [1.619, 11.282, 10.285], [8.798, 2.148, 4.819], [0.498, 8.538, 11.051], [8.719, 4.101, 2.827], [3.186, 1.625, 6.127], [8.062, 1.679, 2.255], [11.649, 5.596, 11.098], [0.401, 10.302, 1.171], [2.94, 9.121, 0.142], [4.211, 3.195, 8.336], [11.605, 9.936, 8.979], [10.518, 6.882, 5.756], [5.306, 11.727, 6.123], [5.31, 8.243, 10.902], [0.927, 3.294, 6.822], [11.58, 3.03, 9.79], [10.971, 2.405, 2.903], [10.247, 0.249, 1.439], [9.951, 11.642, 3.942], [11.111, 4.231, 4.872], [0.098, 9.086, 3.79], [8.857, 5.832, 0.643], [7.081, 8.724, 3.47], [0.443, 6.534, 3.777], [5.75, 3.643, 2.056], [4.386, 11.056, 10.838], [2.757, 9.188, 9.186], [7.189, 11.282, 4.163], [1.764, 11.33, 7.472], [8.45, 5.94, 7.944]]}}, "structure_relaxed_by_dft": {"cubic_cell_side_angstrom": 11.819, "positions_angstrom": {"Al": [[5.964, 5.839, 0.722], [3.265, 6.861, 7.641], [1.186, 8.678, 6.594], [6.937, 9.508, 6.456], [7.031, 11.717, 8.35], [10.818, 0.338, 10.67], [9.634, 9.357, 2.402], [1.579, 4.45, 2.347]], "Pt": [[11.424, 10.537, 6.124], [2.848, 0.031, 1.098], [10.972, 7.655, 1.284], [5.872, 7.479, 7.828], [1.888, 2.799, 4.201], [1.856, 1.781, 8.571], [6.755, 3.862, 9.185], [5.461, 9.896, 8.706], [9.171, 10.936, 9.232], [3.563, 5.648, 0.614], [10.062, 2.781, 0.304], [9.307, 9.225, 5.066], [1.724, 3.86, 11.645], [6.124, 1.736, 4.122], [4.596, 5.672, 9.682], [9.545, 9.647, 11.627], [1.121, 6.073, 6.383], [11.112, 4.977, 1.897], [0.659, 1.419, 0.378]], "W": [[0.97, 0.439, 3.095], [3.155, 1.744, 10.831], [3.314, 4.813, 5.7], [9.019, 0.047, 6.507], [4.179, 0.427, 8.389], [4.632, 7.746, 2.277], [5.894, 4.176, 4.795], [9.877, 7.268, 10.291], [5.542, 1.008, 1.024], [10.949, 5.223, 8.007], [6.807, 6.079, 3.138], [11.161, 0.848, 8.113], [5.95, 1.46, 10.207], [7.67, 10.922, 1.725], [1.795, 4.712, 8.882], [3.944, 0.489, 3.557], [6.892, 10.443, 11.066], [7.323, 8.113, 0.953], [7.451, 3.517, 0.05], [7.696, 7.079, 5.752], [9.888, 2.959, 7.197], [5.138, 7.163, 5.199], [5.562, 5.024, 7.113], [3.888, 9.362, 6.674], [8.707, 1.909, 9.205], [3.406, 2.641, 1.712], [9.41, 6.707, 3.33], [9.77, 8.404, 7.65], [3.91, 5.387, 3.253], [5.14, 10.227, 1.593], [2.725, 7.611, 4.598], [4.822, 3.582, 11.26], [2.552, 9.772, 2.759], [8.382, 4.661, 5.468], [9.336, 4.413, 10.004], [7.188, 6.254, 10.318], [4.851, 9.783, 4.286], [2.392, 6.814, 10.454], [7.803, 8.577, 9.29], [6.727, 2.191, 6.99], [0.449, 7.32, 8.779], [8.205, 0.782, 11.441], [2.277, 10.814, 5.055], [11.607, 1.383, 5.441], [1.774, 7.381, 1.774], [1.637, 11.301, 10.363], [8.833, 2.13, 4.849], [0.481, 8.661, 11.061], [8.772, 4.103, 2.841], [3.988, 2.182, 6.06], [8.124, 1.653, 2.276], [11.645, 5.623, 11.087], [0.421, 10.342, 1.239], [2.923, 9.111, 0.18], [4.199, 3.142, 8.451], [11.635, 9.955, 8.866], [10.394, 6.767, 5.796], [5.478, 11.736, 6.108], [5.262, 8.246, 10.886], [0.97, 3.316, 6.767], [11.605, 3.011, 9.811], [10.967, 2.395, 2.851], [10.222, 0.208, 1.412], [10.113, 11.596, 3.899], [11.045, 4.219, 4.901], [0.144, 9.103, 3.836], [8.816, 5.843, 0.656], [7.147, 8.669, 3.558], [0.384, 6.559, 3.807], [5.815, 3.566, 2.196], [4.331, 11.016, 10.839], [2.703, 9.236, 9.077], [7.484, 11.315, 4.308], [1.808, 11.259, 7.542], [8.33, 5.865, 7.989]]}}, "run_times": ["tight r²SCAN relaxation in our DFT code, 6 runs (98 to 102 atoms): 38 to 429 s each on 16 vCPUs (AMD EPYC, Intel Xeon).", "r²SCAN relaxations in our DFT code at a strain of each sign, 21 runs (98 to 102 atoms): 90 to 397 s each on 16 vCPUs (AMD EPYC, Intel Xeon)."]}